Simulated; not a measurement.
{"formula": "SrPdAuAl2", "space_group": "P4/nmm", "property": "Mössbauer parameters", "of": {"nucleus": "197Au"}, "method": {"name": "r²SCAN", "program": "dft", "known_error": "Those of linear gold(I) were 11 to 38% too small, and those of square-planar gold(III) up to 1.9 mm/s off, most of all where the measured one is near zero."}, "notes": ["Spin–orbit coupling is left out, which can move the gradients at and beside Au. In our tests it moved some heavy elements' by next to nothing, and Bi's in Bi₂Se₃ by over half.", "The line was fitted to shifts from −1.47 to +2.45 mm/s, so one outside that range may be further off."], "structure": {"origin_choice": 2, "cell": {"a": 4.478, "c": 10.274}, "sites": [["Sr", "2c", 0.25, 0.25, 0.2429], ["Pd", "2a", 0.75, 0.25, 0], ["Au", "2c", 0.25, 0.25, 0.6344], ["Al", "2b", 0.75, 0.25, 0.5], ["Al", "2c", 0.25, 0.25, 0.8887]], "relaxed_in": "r²SCAN", "starting_structure": "a calculated one from the Open Quantum Materials Database"}, "values": {"sites": {"Au": {"isomer_shift_mm_per_s": null, "quadrupole_splitting_mm_per_s": 0.12, "Vzz_1e21_V_per_m2": 1.09, "asymmetry": 0, "Vzz_axis": "along c (towards a neighbouring Al)"}}}, "ground_state": {"method": "r²SCAN", "program": "dft", "energy_above_hull_meV_per_atom": 24, "magnetic_order": "none"}, "notes_on_the_results": {"notes": ["The parameters are for atoms at rest. Velocities are for the γ ray of 77.3 keV. The splitting has the sign of eQVzz, for the ground level's tabulated quadrupole moment Q of +547 mb (Stone, IAEA, INDC(NDS)-0833, 2021).", "At Au the isomer shift comes out as +5.62 mm/s.", "At Au, a coarser mesh of k-points changes the quadrupole splitting by 0.03 mm/s.", "By Löwdin's projections in the DFT code, Au's d orbitals hold 9.56 electrons, and dxy + dx²−y² − (dxz + dyz)/2 − dz² is −0.01, with z along the axis of Vzz. These counts move charge from anions to cations, so they compare only between sites with like neighbours, and to about 0.03 electron. A positive imbalance makes Vzz more positive, but uneven p orbitals, which aren't counted, often outweigh it.", "The isomer shift is against a source in Pt, from the density at the nucleus by a straight line that is fitted to the measured shifts of 12 sites. It misses those by nearly a fifth of their range, so the shift isn't given as a value."]}, "run_times": {"this_property": ["r²SCAN single point with electric field gradients (10 atoms, 1,960 k-points): 90 s on 4 vCPUs (Intel Xeon).", "r²SCAN single point with electric field gradients on a coarser k-mesh as a check (10 atoms, 968 k-points): 64 s on 4 vCPUs (Intel Xeon).", "r²SCAN single point (10 atoms, 432 k-points): 14 s on 4 vCPUs (AMD EPYC).", "Together these used 11 vCPU-minutes."]}}